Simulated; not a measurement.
{"fragment": "CCHCHCHC", "formula": "C5H3", "face": "Ir(211)", "about": "Part of a network of reactions for the thermal atomic layer deposition of Ir on itself. The slab was cut from the crystal at rev-vdW-DF2's lattice (a = 3.859 Å), and is 8.5 Å thick, with its lowest 50% of atoms held. It has (111) terraces three atoms wide, between (100) steps. In rev-vdW-DF2's tests of this slab with Cl, CO and an adatom, a finer k-mesh than the energies' moved an energy of adsorption by up to 0.008 eV (0.4%), a wider cell (where the site was the same) by 0.009 eV (0.5%), and more held layers by 0.02 eV (1.2%), where the percentages are of those energies' mean size.", "method": "Plane-wave PAW DFT. rev-vdW-DF2 made the structures and vibrations, from starts that learned potentials proposed, and r²SCAN+rVV10, optB88-vdW and RPBE are single points on those structures. optB88-vdW is close kin to rev-vdW-DF2, so their agreement shows little, and RPBE has no dispersion, so it binds large fragments too weakly. A star marks what is adsorbed. Each fragment is alone in its cell on a clean face, where a film that grows is crowded and rough. Energies are electronic, with no zero-point energy unless they say so. The slab is Ir72, with its lowest 36 atoms held, in a cell of 1.09 nm² by 25 Å, with a dipole correction. Its k-mesh is 2×2 shifted for structures and 3×3 shifted for energies, which are extrapolated from a Gaussian smearing of 0.2 eV. Each energy had a search for lower electronic states. rev-vdW-DF2's also tested for a magnet, and the other methods have spin only where it found one. Free molecules and solids were relaxed in rev-vdW-DF2 too, in cells and meshes of their own, and each method has one cutoff for them and the slab. Atoms count as bonded within 1.22 times the sum of their covalent radii plus 0.1 Å, and hollows of different stacking aren't told apart. Wavenumbers are with the slab held still, so by the reduced mass the stretch of a bond to one of its atoms is too low, by up to about half where that atom is much the lighter.", "search": "The learned potential PET-MAD relaxed 112 starts, which were made by docking it at random sites. It then tried 96 changes to the lowest. Another learned potential relaxed 144 more starts. DFT relaxed 5 of the proposed structures.", "known_errors": ["Against 9 binding energies of H, O and small molecules on Ru, Rh and Ir, derived from measurements, the mean absolute error was 0.33 eV (29% of the mean size) in rev-vdW-DF2, 0.49 (43%) in r²SCAN+rVV10, 0.33 (29%) in optB88-vdW and 0.29 (25%) in RPBE. In rev-vdW-DF2, all of them were too strong. RPBE's error is mostly that of NH₃ and two alkanes, which it binds too weakly or not at all. In rev-vdW-DF2, 7 differences between them of over 0.2 eV (0.61 on average) were 25% off, and 100% had the right sign. So rev-vdW-DF2 missed our pass mark (0.2 eV and 25%, with differences under 50% off and 85% right in sign). Trends between faces are barely tested. No measured case had a halogen, a precursor or a large ligand, or was on Mo or a compound.", "A random 75 early fragments were searched again, about three times as hard and from another seed. In rev-vdW-DF2 that found a state over 0.1 eV lower (3% of a mean formation energy) in 6 of them, by at most 0.8 eV. The larger ones among them had had about 50 to 65 starts on PET-MAD, where later ones have 112."], "first_starts_that_became_something_else_on_PET-MAD": {"cyclo[CCCHCHCH]*": 4, "CCHCHCC* + H*": 2, "CCHCCHC* + H*": 1, "cyclo[CCH(C)CHCH]*": 1}, "formation_energy_eV": {"reaction": "5 CH4(g) → CCHCHCHC* + 8.5 H2(g)", "rev-vdW-DF2": 4.28, "r²SCAN+rVV10": 4.76, "optB88-vdW": 4.48, "RPBE": 6.19, "range": "1.91 eV, 39% of their mean size (0.48 eV without RPBE)", "signs": "agree"}, "in_rev-vdW-DF2": {"bonded": "C to 3 Ir (×2); C to 1 Ir (×2)", "bonds_to_the_slab_Å": {"C1–Ir(s)": [2.04, 2.04, 2.05], "C2–Ir(s)": [2.3], "C6–Ir(s)": [2.3], "C8–Ir(s)": [2.04, 2.04, 2.05]}, "own_bonds_Å": {"C1–C2": 1.47, "C2–H3": 1.1, "C2–C4": 1.45, "C4–H5": 1.09, "C4–C6": 1.45, "C6–H7": 1.1, "C6–C8": 1.47}, "bader_charge_e": -0.69, "bader_charges_e": {"C1": -0.36, "C2": -0.07, "H3": 0.08, "C4": -0.07, "H5": 0.07, "C6": -0.07, "H7": 0.08, "C8": -0.36}, "work_function_eV": {"clean": 5.53, "with_it": 4.92}, "d_band_centre_of_the_bonded_atoms_when_clean_eV": -2.15, "largest_move_of_a_slab_atom_Å": 0.24, "wavenumbers_cm-1": "188 239 341 343 396 450 487 508 542 596 743 782 800 889 899 1034 1107 1143 1267 1306 1353 3022 3024 3082", "poses_and_their_eV_above_it_on_the_structures_mesh": [["C to 3 Ir (×2); C to 1 Ir (×2)", 0.0], ["C to 3 Ir (×2); C to 1 Ir", 0.02], ["C to 2 Ir (×2)", 0.02]], "structure_Å": "C1 0.00 0.00 0.30; C2 -0.62 -0.95 1.24; H3 -1.36 -0.53 1.94; C4 0.06 -2.15 1.67; H5 -0.32 -2.61 2.59; C6 1.38 -2.58 1.24; H7 1.93 -3.22 1.94; C8 2.18 -1.78 0.30; Ir(s) -0.60 -0.75 -1.50; Ir(s) -0.24 1.83 -0.56; Ir(s) 1.89 0.08 -0.49; Ir(s) -1.95 -2.41 0.07; Ir(s) 0.21 -4.18 0.07; Ir(s) 1.57 -2.52 -1.50; Ir(s) 4.02 -1.65 -0.56"}, "run_times": ["a search for a fragment's poses with the learned potential PET-MAD (80 atoms): 399 s on 16 vCPUs (AMD EPYC).", "relaxations with a learned potential, and not DFT (80 atoms): 10 s on one shared H100.", "rev-vdW-DF2 relaxation of a slab, 6 runs (72 to 80 atoms): 37 to 209 s each on 16 vCPUs (AMD EPYC).", "rev-vdW-DF2 single point on a slab, with a search for lower electronic states, 3 runs (72 to 80 atoms): 23 to 324 s each on 16 vCPUs (AMD EPYC).", "r²SCAN+rVV10 single point on a slab, with a search for lower electronic states, 2 runs (72 to 80 atoms): 120 to 254 s each on 16 vCPUs (AMD EPYC).", "optB88-vdW single point on a slab, with a search for lower electronic states, 2 runs (72 to 80 atoms): 48 to 95 s each on 16 vCPUs (AMD EPYC).", "RPBE single point on a slab, with a search for lower electronic states, 2 runs (72 to 80 atoms): 37 to 104 s each on 16 vCPUs (AMD EPYC, Intel Xeon).", "rev-vdW-DF2 force constants of an adsorbate by finite differences in the DFT code, 2 runs (80 atoms): 462 to 778 s each on 16 vCPUs (AMD EPYC, Intel Xeon)."]}